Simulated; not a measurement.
{"formula": "La2RhPt3P4", "space_group": "P-4m2", "property": "electric field gradients and quadrupole couplings", "method": {"name": "r²SCAN", "program": "dft", "known_error": "In our tests on 74 crystals, none a known magnet or with a U, 83 quadrupole couplings lay typically 10% from the measured ones, but small ones can be far off, and in four salts with nearly degenerate d orbitals Fe's Mössbauer splittings were mostly 1.6 to 3 times too large."}, "notes": ["The gradients are for atoms at rest. Vzz is the tensor's principal value of largest size. A coupling is the size of eQVzz/h, for the isotope's tabulated quadrupole moment Q (Stone, IAEA, INDC(NDS)-0833, 2021). A site's number counts its element's sites in the structure's order.", "Spin–orbit coupling is left out, which can move the gradients at and beside Pt. In our tests it moved some heavy elements' by next to nothing, and Bi's in Bi₂Se₃ by over half.", "The gradients are those of the magnetic state, whose order, uneven filling of the orbitals or slight distortion can give a site a gradient or an asymmetry that the structure's symmetry forbids. Where it makes a site's atoms differ, the largest is given. An NQR line leaves out the hyperfine field of that order, which would split it."], "caution": "Some of these results are doubtful; see the notes after them.", "structure": {"cell": {"a": 4.309, "c": 9.577}, "sites": [["La", "2g", 0, 0.5, 0.2523], ["Rh", "1a", 0, 0, 0], ["Pt", "1b", 0.5, 0.5, 0], ["Pt", "2g", 0, 0.5, 0.6137], ["P", "1c", 0.5, 0.5, 0.5], ["P", "1d", 0, 0, 0.5], ["P", "2g", 0, 0.5, 0.8695]], "relaxed_in": "r²SCAN", "starting_structure": "a calculated one from the Alexandria database"}, "values": {"sites": {"La": {"Vzz_1e21_V_per_m2": -2.07, "asymmetry": 0.13, "Vzz_axis": "along c (towards a neighbouring Pt)", "isotope": "139La", "quadrupole_coupling_size_MHz": 10.3, "highest_NQR_line_MHz": 2.21}, "Rh": {"Vzz_1e21_V_per_m2": -4.29, "asymmetry": 0.01}, "Pt1": {"Vzz_1e21_V_per_m2": null}, "Pt2": {"Vzz_1e21_V_per_m2": null}, "P1": {"Vzz_1e21_V_per_m2": -2.62, "asymmetry": 0.01}, "P2": {"Vzz_1e21_V_per_m2": -2.97, "asymmetry": 0.0}, "P3": {"Vzz_1e21_V_per_m2": -2.14, "asymmetry": 0.1}}}, "ground_state": {"method": "r²SCAN", "program": "dft", "energy_above_hull_meV_per_atom": 101, "magnetic_order": "antiferromagnetic", "kind_of_order_is_decided_in_this_method": false}, "notes_on_the_results": {"notes": ["In 10²¹ V/m², Vzz comes out as −7.23 (asymmetry 0.06) at Pt1 and −3.1 (asymmetry 0.45) at Pt2. That isn't given as a value, since it's what is left of large parts that cancel, on which our codes have disagreed.", "At Rh, P1, P2 and P3, a coarser mesh of k-points may change the gradient by up to a quarter, or by 0.04 × 10²¹ V/m² where it is small.", "The remaining notes are on the crystal's structure and ground state.", "The magnetic order is undecided, since the lowest states are too close to rank with confidence. Only some starts reach its moments, and DFT often gives such a metal moments that the real one lacks, so this one's may not be real.", "The moments vanish in a run with spin–orbit coupling, so the magnetic order that is given may exist only without it."]}, "run_times": {"this_property": ["r²SCAN single point with electric field gradients, 2 runs (20 atoms, spin-polarised): 67 s (270 k-points) and 1.9 min (550 k-points) on 16 vCPUs (AMD EPYC)."]}}